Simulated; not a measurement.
{"formula": "Na2MgCo3O8", "space_group": "C2/m", "property": "effective masses", "method": {"name": "r²SCAN+U without spin–orbit coupling or phonons, as the bare bands' conductivity masses, averaged over each edge's carriers at 300 K", "program": "The DFT code and BoltzTraP2 26.3.1"}, "notes": ["A carrier's mass is the harmonic mean over directions.", "The distance to the next band is the least at one k-point, among the states within 0.1 eV of the edge.", "The masses are averaged over magnetic domains.", "A density-of-states mass is that of one band with both spins which would hold as many carriers.", "The moments are held in their order, which a real crystal may have lost at 300 K. Another order, even of nearly the same energy, can halve or double a heavy mass.", "These masses can depend strongly on the U, and with the same U two codes differed by a quarter in one of our tests. Real carriers in such a crystal may hop as small polarons, which are left out.", "Coordinates of k are in the reciprocal axes of the conventional cell.", "The remaining notes are on the crystal's structure and ground state.", "In our tests on oxides, the gap in r²SCAN with a U missed measured ones by 0.5 eV on average, and was about as often too wide as too narrow.", "r²SCAN+U can choose the wrong magnetic order, or give one to a crystal that really has none."], "caution": "Some of these results are doubtful; see the notes after them.", "values": {"electron_mass_mₑ": 1.4, "electron_masses_by_direction_mₑ": {"along a": 1.1, "along b": 1.1, "normal to the ab plane": 2.9}, "electron_density_of_states_mass_mₑ": 1.0, "effective_density_of_conduction_states_at_300_K_per_cm3": 2.7e+19, "conduction_bottom_at": "zone-boundary point k = (0.5, 0.5, −0.5)", "distance_to_the_next_conduction_band_of_its_spin_eV": 0.28, "distance_to_the_conduction_bottom_of_the_other_spin_eV": 0.13, "hole_mass_mₑ": 5.6, "hole_masses_by_direction_mₑ": {"along b": 2.9, "at 12° from a": 7.6, "at 12° from the normal to the ab plane": 17}, "hole_density_of_states_mass_mₑ": 6.1, "effective_density_of_valence_states_at_300_K_per_cm3": 3.8e+20, "valence_top_at": "zone-boundary point k = (0.5, 0.5, −0.5)", "distance_to_the_next_valence_band_of_its_spin_eV": 0.06, "distance_to_the_valence_top_of_the_other_spin_eV": 0.02}, "structure": {"cell": {"a": 9.837, "b": 5.733, "c": 6.367, "beta": 121}, "sites": [["Na", "2a", 0, 0, 0], ["Na", "2b", 0, 0.5, 0], ["Mg", "2c", 0, 0, 0.5], ["Co", "2d", 0, 0.5, 0.5], ["Co", "4f", 0.25, 0.25, 0.5], ["O", "4i", 0.2373, 0, 0.6751], ["O", "4i", 0.2718, 0, 0.3183], ["O", "8j", 0.0294, 0.2666, 0.3203]], "relaxed_in": "r²SCAN+U (U = 2.3 eV on Co)", "starting_structure": "a calculated one, made by putting other elements into a structure from the Materials Project or the Crystallography Open Database and relaxing it with the learned potential PET-OMat"}, "ground_state": {"method": "r²SCAN+U", "program": "dft", "energy_above_hull_meV_per_atom": 49, "magnetic_order": "ferrimagnetic", "kind_of_order_is_decided_in_this_method": false}, "notes_on_the_results": {"notes": ["The remaining notes are on the crystal's structure and ground state.", "The magnetic order is undecided, since the lowest states are too close to rank with confidence.", "The gap depends on the order: in r²SCAN+U and on the same k-points, another state, with opposed spins and no net moment, has a gap that is 0.15 eV wider."], "on_the_method": {"known_error": "We have no test on magnets or on bands as narrow as its holes', whose masses depend strongly on the functional and the U, and whose real carriers often hop as small polarons."}}, "run_times": {"this_property": ["r²SCAN+U single point with band energies, 5 runs (14 atoms, 288 k-points, spin-polarised): from 21 s (bands at 289 k-points) to 42 s (bands at 270 k-points) on 16 vCPUs, summing to 2.4 min.", "BoltzTraP2, band interpolation and Boltzmann transport (14 atoms, 15 bands, 724 irreducible k-points): 20 s on 4 vCPUs (AMD EPYC).", "Together these used 40 vCPU-minutes."]}}